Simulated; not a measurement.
{"film": "NiSi", "face": "NiSi(010)", "precursor": "Ni(acac)2", "co_reactants": ["SiH4"], "abbreviations": {"Hacac": "acetylacetone (enol), C5H8O2", "acac": "acetylacetonate, C5H7O2"}, "about": "A calculated cycle of thermal atomic layer deposition (ALD), in growth on one face of the film itself, so it says nothing of nucleation on another material. Its values are calculated, and use a measurement only where they say so. The precursor and the process may never have been tried, and volatility wasn't calculated. * marks an adsorbed species, (g) a gas and (s) a solid. Formulas show which atoms are joined, and no multiple bonds.", "caveat": "In rev-vdW-DF2's tests of this slab with Cl, CO and an adatom, a finer k-mesh than the energies' moved an energy of adsorption by up to 0.01 eV (0.9%), a wider cell (where the site was the same) by 0.05 eV (3.9%), and more held layers by 0.03 eV (2.3%), where the percentages are of those energies' mean size. Large adsorbates in the wide cell also shift the top atoms sideways, by up to 0.5 Å, which those tests don't cover. ", "series": ["Thermal ALD on NiSi(010) with SiH4, in which the metal's precursor changes", "Thermal ALD on NiSi(010) from Ni(acac)2, in which the co-reactant changes", "Thermal ALD from Ni(acac)2 and SiH4, in which the film or its face changes"], "conditions": "Ni(acac)2 at 10 Pa for 2 s, then SiH4 at 100 Pa for 10 s, each followed by 5 s in vacuum.", "method": {"slab": "The slab was cut from the crystal at rev-vdW-DF2's lattice (a = 5.156, b = 3.364, c = 5.600 Å), and is 6.7 Å thick, with its lowest 40% of atoms held and Ni and Si outermost. In rev-vdW-DF2 its surface energy is 16% above that of the lowest face that was tried, (111), at chemical potentials midway between those of the film's equilibria with its two neighbouring solids.", "dft": "Plane-wave PAW DFT in our DFT code. Each adsorbed fragment and each step was calculated alone on a slab about 11 to 14 Å wide. Learned potentials proposed poses and paths, and rev-vdW-DF2 gave the structures and the adsorbates' harmonic vibrations. r²SCAN+rVV10, optB88-vdW and RPBE are single points on those. optB88-vdW is close kin to rev-vdW-DF2, so their agreement shows little. RPBE has no dispersion, and can leave a molecule unbound on those structures, which acts as a false barrier to its landing, so its kinetics means little for bulky precursors.", "network": "The steps were listed by rule: the loss of each ligand, the scissions of small fragments, chosen transfers of H and of ligands, and the ways to volatile products. A step outside that list may be faster. A metal complex or silane that any of our cycles doses is taken only in the pose in which it lands, even where a step makes it on the face. Some have a form that is lower by 0.2 to about 2 eV, so such a step can be far too slow. A larger ligand breaks down only by the one or two routes that a rough search with the learned potential PET-MAD found easiest, and takes H in one order. That choice matters: for one Ru precursor, adding other cycles' carbon fragments cut the growth 7 to 600 times, and the precursor's own deposition thousands of times.", "rates": "Harmonic transition-state theory, on the adsorbates' own modes less a saddle's lowest, with those under 50 cm⁻¹ raised to that, and ideal gases with their full entropy. There's no tunnelling, and equivalent paths count once. Diffusion and a molecule's landing in its adsorbed state are assumed to have no barrier. An atom joins or leaves a solid, with no barrier, as a bare adatom. On a flat face a lone one usually lies well above the solid, so the last ligand may leave more easily at a real step or island. A metal atom can also do so with one of the face's O, as at a kink, and in a further run with one halogen. Either can give etching, which may or may not be real. Where DFT's layers of a compound film's own elements, or of Al or Zn, gather into islands, atoms also pass straight between those and the solids, which can speed etching as well as growth, though a step's values are a lone adatom's. Other atoms first have to leave theirs.", "simulation": "Our own mean-field rate equations, with 15 sites a nm² and nothing fitted to measurements, ran from the clean face for up to 100 cycles. Residues can go on building up for thousands, so even a growth that isn't marked as still changing may later fall, or stop. By-products never return, one with a metal, Si or B but no C or H leaves no faster than its vapour pressure in that functional allows (where it isn't also a reactant, and the calculated solids and 100 Pa of O2 can make it up; RPBE's is often many powers of ten above the others', and can give false etching), and the face keeps its structure. In a cycle, residues stay on top and block the face, and a solid that their chemical potentials favour is only noted. The precursor was also run by itself, on the steps that all its cycles on this face share, and once more with its metal's carbides, nitrides, oxides and phosphides free to grow and one atomic layer of the film within reach. Any carbon of its own can also become graphite, with no barrier, in a third such run, and in no other. In those three its own O, and its N except on a nitride, are crowded as its other fragments are. No other solid has a surface of its own, so the model can miss the growth of an oxide that ends a real window. The cycles ended sooner only where they repeated exactly, or were very slow to integrate. Any others are marked as still changing if their deposit varied by over 5% plus 0.005 atoms a nm² in the last 30, unless they swing. A swing's mean can depend on the time steps. The metal and each calculated compound of the film's two elements can grow, with no barrier to nucleation or to mixing, though a bare metal atom reaches a compound only through its pure solid, and one atomic layer of the earlier film can react in each cycle, or in the whole of a reactant's run by itself. Many windows rest on that depth. Si or B that nothing takes up stays adsorbed, so its dose limits itself by assumption. Bare foreign adatoms that are under 1e-20 a site name no solid, unless the face also holds islands of them, or bare carbon chains.", "crowding": "A fragment's binding weakens as in DFT's layers of it, or of one with the same two or more atoms other than H, and steeply beyond the densest, which a small cell can make too sharp for a large ligand. Any other, and NH3, is raised by the layer's spreading pressure times its van der Waals footprint, and if it's volatile by at most its binding. Any attraction in DFT's layers is left out, unless single atoms gather into islands. A gas with a calculated vapour pressure counts as volatile above 1e-4 Pa, a sharp switch that can itself start or stop the growth. Only this cycle's own layers lend their curves, so another cycle on this face may crowd the same fragment differently. A molecule that may lie on top of the layer takes almost no room, so one that evaporates slowly can pile up past a layer. A metal complex's saddle is raised as its reactants are, and any other by the mean of its two sides. There are no hydrogen bonds between unlike species, so NH3 and H2O are hindered too much. In 5678 of our rev-vdW-DF2 calculations of a fragment or a saddle in a layer of another, made after this rule was chosen, the mean rise was 0.52 eV, and 0.80 eV by this rule, whose mean error was 0.50 eV (77% of the rises' mean size). 40% of those layers were of O, CO, Cl or F, and 75% on pure metals. A full layer can jam, since a step's products need their whole size in it, which can give a false lack of growth. Growth can be very sensitive to those sizes: making one residue 7% smaller cut one cycle's a hundredfold, and giving fragments that differ only in H their own sizes, in place of one, moved some onsets by over 200 K, in several functionals alike. The model also assumes that H crowds only H, that bare metal atoms crowd only each other, that a co-reactant's own O, N, halogen, Si, B, Al or Zn species crowd only each other (but for O beside a halide or oxide precursor), and that all the rest crowd each other. In DFT's layers those groups do crowd each other. The assumption stands in for a real layer's defects and for reactions on top of it, so the groups' amounts can add up to more than a real face holds. One further run has a single group. Where a layer was calculated in two cells, and its lone fragment binds more strongly in the wider one than in the narrower, that gain is left out, as is any smaller repulsion."}, "checks_against_measurements": ["This model missed our pass mark against published processes (70% of each outcome right, and temperatures within 50 K, better than guessing their median and 75% in order). So did an earlier version, whose cases guided its changes. It ran at its own doses, on flat faces, and is fitted to no case, but wasn't built blind to any. Growth counted, self-limited or not, at any temperature that the paper tried, unless one foreign solid stayed favoured. The figures are rev-vdW-DF2's. Its new cases are too few for a pass. Of 6 processes that grew the metal, it grew it in 3, but all of those are just old cases with one more dose. In 6 that grew an oxide or a nitride, it grew no metal, but nothing else either. For 7 precursors, its temperatures of decomposition were a mean 219 K from the published ones (42% of the absolute temperature; +162 K with its sign), or 120 K (23%; +40 K) if their carbon can become graphite, against 85 K for guessing their median. Many of the published ones are only upper bounds, and one is disputed. On the old cases, which are no test of the changes, it grew the metal in 19 of the 24 that did (RPBE in 4, and rev-vdW-DF2 in 2 if every adsorbate crowds every other), and wrongly in 3 of the 11 that didn't. It was off by 78 K (16%; +58 K) in 18 lowest reported temperatures of growth, against 47 K for guessing, and by 267 K (50%; +255 K) in 8 of decomposition, or 126 K (24%; +37 K) with graphite, against 86 K. Temperatures outside 50 to 650 °C count as those ends, and without graphite 9 of the 15 precursors didn't decompose below 650 °C. Most of the processes that grew the metal burn the ligands of Ru, Rh or Ir, and none confirms the model's growth from a chloride, or of a silicide or an aluminide.", "The model also missed our pass mark on published processes for Co, Cu, Ni, Pt, W and four nitrides, with no silicide or aluminide among them. They were listed beforehand, but the model was then changed after runs on closely related cycles, and a few weren't calculated. In rev-vdW-DF2 it grew the metal in 13 of 15 that did (7 if every adsorbate crowds every other, and 4 in RPBE), though two of those were only a Cu precursor's own decomposition. The count stayed at 13 until more of nitrogen's steps were added, which made it 14, but that came after these results had been seen, so the gain is no test. It grew the metal in just 2 of 12 more that had been set aside as poorer tests. It grew a conducting nitride in 2 of 10 that did, and only from 450 °C. Of 28 that gave an oxide, another nitride or nothing, it wrongly grew the conductor in 11 (4 with that crowding), and nothing in 14. With O₂ or O₃ as the only co-reactant, all 12 processes of Co, Cu, Ni and W really gave oxides, but it gave the metal in 7. It was off by a mean 122 K (23% of the absolute temperature; +89 K with its sign) in 11 lowest reported temperatures of growth, most of all on the nitrides, against 79 K for guessing their median. In 11 temperatures of decomposition, many only bounds and none on Cu or Ni, it was off by 264 K (51%; +264 K), or 135 K (26%; +84 K) with graphite, against 66 K. Those figures count as 650 °C the 2 that didn't grow below that, and the 7 that didn't decompose (1 with graphite).", "Against the tabulated enthalpies of 26 whole reactions of 12 precursors (halides, carbonyls and RuO₄), for each molecule of precursor, the mean absolute error was 1.57 eV (47% of the mean size) in rev-vdW-DF2, 1.59 (47%) in r²SCAN+rVV10, 1.94 (57%) in optB88-vdW and 1.76 (52%) in RPBE. Every one was too far uphill in every method, so the methods' spread doesn't show this error. VASP repeated three of them in all but RPBE, and was a further 0.05 to 0.36 eV uphill (2% to 13% of the error). In rev-vdW-DF2, 93 differences between them of over 0.3 eV (5.1 on average) were 15% off, and 95% had the right sign. So rev-vdW-DF2 missed our pass mark (0.5 eV and 15%). For 3 that burn two precursors' ligands, the mean absolute error was 5.53 eV (8.9% of the mean size) in rev-vdW-DF2, 4.46 (7.1%) in r²SCAN+rVV10, 5.67 (9.1%) in optB88-vdW and 4.88 (7.8%) in RPBE. So rev-vdW-DF2 missed our pass mark (the same).", "Against 15 barriers of small molecules on Ru, Rh, Ir and NiAl, derived from measurements (three are those of functionals that match molecular beams, one of them RPBE), the mean absolute error was 0.41 eV (46% of the mean size) in rev-vdW-DF2, 0.50 (55%) in r²SCAN+rVV10, 0.35 (39%) in optB88-vdW and 0.16 (18%) in RPBE. On average rev-vdW-DF2 put the 7 from the gas 0.56 eV (77%) too low, the 5 splittings on the surface 0.29 eV (31%) too low and the 3 recombinations 0.28 eV (22%) too high. In rev-vdW-DF2, 29 differences between them of over 0.2 eV (0.87 on average) were 58% off, and 86% had the right sign. So rev-vdW-DF2 missed our pass mark (0.2 eV and 25%, with differences under 50% off and 85% right in sign). RPBE met it. Trends between faces are barely tested. No measured case had a halogen, a precursor or a large ligand, or was on Mo or a silicide.", "Against 9 binding energies of H, O and small molecules on Ru, Rh and Ir, derived from measurements, the mean absolute error was 0.33 eV (29% of the mean size) in rev-vdW-DF2, 0.49 (43%) in r²SCAN+rVV10, 0.33 (29%) in optB88-vdW and 0.29 (25%) in RPBE. In rev-vdW-DF2, all of them were too strong. RPBE's error is mostly that of NH₃ and two alkanes, which it binds too weakly or not at all. In rev-vdW-DF2, 7 differences between them of over 0.2 eV (0.61 on average) were 25% off, and 100% had the right sign. So rev-vdW-DF2 missed our pass mark (0.2 eV and 25%, with differences under 50% off and 85% right in sign). Trends between faces are barely tested. No measured case had a halogen, a precursor or a large ligand, or was on Mo or a compound."], "this_network": {"fragments": 64, "steps": {"with a saddle": 86, "with no saddle on their lowest proposed path": 2, "with an estimated top": 3}, "layers": 15}, "how_steps_are_given": "Each functional's list is the reaction energy and the barrier (electronic, in eV), and log10 of the rate constant per second at 200, 300 and 400 °C. All are for the bare face, and count from reactants that lie apart, so crowding changes them. A rate is the constant times each reactant's coverage, and a landing's is for one site at its dose's pressure. The bonds and the prefactor are rev-vdW-DF2's, and the prefactor goes with the electronic barrier at 300 °C. The lists of fastest steps rank only scissions, chosen transfers and desorption, and not additions or most other reverse steps, which may be faster.", "cycle": {"simulation": "rev-vdW-DF2's at 400 °C", "outcome": "no growth of NiSi, with solid SiO2 favoured", "route": "A closed route for one unit of film, which doesn't run at any useful rate. It's pieced together from the commonest steps in any of that simulation's cycles, with a preference for taking up a co-reactant and for ordinary by-products.", "net": {"reaction": "Ni(acac)2(g) + SiH4(g) → NiSi(s) + 2 Hacac(g) + H2(g)", "electronic energy, and free energy at 200, 300 and 400 °C with each gas at 1 bar, in eV": {"rev-vdW-DF2": [-1.76, -2.44, -2.59, -2.74], "r²SCAN+rVV10": [-1.51, -2.19, -2.34, -2.49], "optB88-vdW": [-1.37, -2.05, -2.19, -2.34], "RPBE": [-1.56, -2.24, -2.39, -2.53]}, "agreement": "The functionals agree on the sign at 300 °C, where they differ by up to 0.40 eV, or 17% of its mean size.", "by_other_methods": {"about": "Enthalpy at 298 K, partly from measurement. The gases and the solid's free atoms are in each method, in Gaussians, with rev-vdW-DF2's vibrations. The atoms condense by their elements' measured enthalpies of sublimation (CRC Handbook, 2000), and a compound forms from its elements in rev-vdW-DF2. It has no spin–orbit coupling, whose lowering of a heavy atom would put deposition further downhill. No rate or simulation uses it. Against the tabulated enthalpies of 12 reductions of gaseous halides and oxides by H₂, the mean absolute error was 0.46 eV (20% of the mean size) in ωB97M-V, 0.55 (23%) in ωB97M(2) and 0.35 (15%) in CCSD(T). So ωB97M-V missed our pass mark (0.5 eV and 15%). On the 26 reactions by which the slabs' methods were checked, the mean absolute error was 0.72 eV (21% of the mean size) in ωB97M-V, 0.85 (25%) in ωB97M(2) and 0.32 (9.4%) in CCSD(T). On the 3 that burn ligands, the mean absolute error was 1.68 eV (2.7% of the mean size) in ωB97M-V, 1.68 (2.7%) in ωB97M(2) and 0.32 (2.1%) in CCSD(T) (on the 1 that gave a value). No scored case had Rh or Ir. The double hybrid ωB97M(2) can break down on Ni and Co complexes: it gives 4.0 eV for Ni(CO)4 → Ni + 4 CO, over twice CCSD(T)'s 1.9. No scored case had Co.", "enthalpy_at_25_°C_eV": {"CCSD(T)": -1.43, "ωB97M-V": -1.8, "ωB97M(2)": -1.12}}}, "doses": [{"dose": "Ni(acac)2", "sum": "Ni(acac)2(g) + 3 Si* → NiSi(s) + 2 SiOC(CH3)(CHC(CH3)(O))*", "steps": [{"step": "Ni(acac)2(g) → Ni(acac)2*", "rev-vdW-DF2": [-3.76, 0.0, 3.7, 3.7, 3.6], "r²SCAN+rVV10": [-4.14, 0.0, 3.7, 3.7, 3.6], "optB88-vdW": [-3.74, 0.0, 3.7, 3.7, 3.6], "RPBE": [-1.7, 0.0, 3.7, 3.7, 3.6]}, {"step": "Ni(acac)2* → Ni(acac)* + acac*", "note": "Its top isn't a converged saddle, but is held where a learned potential's was.", "rev-vdW-DF2": [-1.42, 0.16, 10.4, 10.7, 10.9], "r²SCAN+rVV10": [-1.78, 0.14, 10.6, 10.9, 11.1], "optB88-vdW": [-1.31, 0.14, 10.6, 10.9, 11.1], "RPBE": [8.6, 9.2, 9.7], "log10_prefactor": 12.2}, {"step": "Ni(acac)* → Ni* + acac*", "note": "Its lowest proposed path had no saddle. Any further barrier is the height of a pose on that path over the lowest one.", "rev-vdW-DF2": [-1.33, 0.68, 6.9, 8.2, 9.2], "r²SCAN+rVV10": [-1.51, 0.69, 6.8, 8.2, 9.1], "optB88-vdW": [-1.33, 0.67, 6.9, 8.3, 9.2], "RPBE": [-1.31, 0.57, 8.0, 9.2, 10.0], "log10_prefactor": 14.2}, {"step": "Ni* → Ni(s)", "reaction_energy_eV": {"rev-vdW-DF2": 0.43, "optB88-vdW": 0.39, "RPBE": 0.47}}, {"step": "Ni(s) + Si* → NiSi(s)", "reaction_energy_eV": {"rev-vdW-DF2": -0.71, "r²SCAN+rVV10": -0.65, "optB88-vdW": -0.7, "RPBE": -0.67}}, {"step": "SiHOC(CH3)(CHC(CH3)(O))* → SiOC(CH3)(CHC(CH3)(O))* + H*", "times": "2", "rev-vdW-DF2": [-0.24, 0.38, 9.6, 10.3, 10.8], "r²SCAN+rVV10": [-0.28, 0.51, 8.3, 9.2, 9.8], "optB88-vdW": [-0.22, 0.44, 9.0, 9.8, 10.3], "RPBE": [0.23, 11.3, 11.7, 11.9], "bonds_at_the_saddle": "Si–H 2.48 Å", "log10_prefactor": 13.7}, {"step": "Si* + H* → SiH*", "times": "2", "rev-vdW-DF2": [0.1, 0.22, 10.6, 11.0, 11.2], "r²SCAN+rVV10": [0.2, 0.3, 9.8, 10.3, 10.7], "optB88-vdW": [0.05, 0.21, 10.7, 11.1, 11.3], "RPBE": [0.04, 0.26, 10.2, 10.6, 10.9], "bonds_at_the_saddle": "Si–H 1.96 Å", "log10_prefactor": 12.9}, {"step": "acac* + SiH* → SiHOC(CH3)(CHC(CH3)(O))*", "times": "2", "rev-vdW-DF2": [0.66, 0.71, 5.4, 6.7, 7.7], "r²SCAN+rVV10": [0.78, 0.86, 3.9, 5.5, 6.6], "optB88-vdW": [0.57, 0.63, 6.3, 7.4, 8.3], "RPBE": [0.67, 0.74, 5.1, 6.5, 7.5], "bonds_at_the_saddle": "O–Si 2.32 Å", "log10_prefactor": 13.0}]}, {"dose": "SiH4", "sum": "2 SiOC(CH3)(CHC(CH3)(O))* + SiH4(g) → 2 Hacac(g) + H2(g) + 3 Si*", "steps": [{"step": "SiH4(g) → SiH4*", "rev-vdW-DF2": [-0.81, 0.0, 5.2, 5.1, 5.1], "r²SCAN+rVV10": [-0.99, 0.0, 5.2, 5.1, 5.1], "optB88-vdW": [-0.69, 0.0, 5.2, 5.1, 5.1], "RPBE": [-0.23, 0.0, 4.2, 3.9, 3.8]}, {"step": "SiH4* → SiH3* + H*", "rev-vdW-DF2": [-0.53, 0.13, 12.1, 12.3, 12.4], "r²SCAN+rVV10": [-0.65, 0.18, 11.6, 11.9, 12.1], "optB88-vdW": [-0.56, 0.14, 12.0, 12.2, 12.4], "RPBE": [-0.51, 0.16, 11.8, 12.0, 12.2], "bonds_at_the_saddle": "Si–H 2.22 Å", "log10_prefactor": 13.5}, {"step": "SiH3* → SiH2* + H*", "rev-vdW-DF2": [-0.71, 8.7, 9.4, 9.8], "r²SCAN+rVV10": [-0.95, 0.38, 9.1, 9.7, 10.1], "optB88-vdW": [-0.67, 0.48, 8.0, 8.8, 9.3], "RPBE": [-0.66, 0.47, 8.0, 8.8, 9.4], "bonds_at_the_saddle": "Si–H 2.10 Å", "log10_prefactor": 13.0}, {"step": "SiH2* → SiH* + H*", "rev-vdW-DF2": [-0.16, 0.15, 11.5, 11.7, 11.9], "r²SCAN+rVV10": [-0.13, 0.18, 11.1, 11.4, 11.6], "optB88-vdW": [-0.15, 0.17, 11.3, 11.5, 11.7], "RPBE": [-0.17, 0.16, 11.4, 11.6, 11.8], "bonds_at_the_saddle": "Si–H 1.89 Å", "log10_prefactor": 13.0}, {"step": "SiOC(CH3)(CHC(CH3)(O))* + H* → SiHOC(CH3)(CHC(CH3)(O))*", "times": "2", "rev-vdW-DF2": [0.24, 0.63, 6.8, 7.9, 8.7], "r²SCAN+rVV10": [0.28, 0.79, 5.0, 6.5, 7.5], "optB88-vdW": [0.22, 0.66, 6.4, 7.6, 8.4], "RPBE": [0.64, 6.7, 7.8, 8.6], "bonds_at_the_saddle": "Si–H 2.48 Å", "log10_prefactor": 13.4}, {"step": "SiHOC(CH3)(CHC(CH3)(O))* → acac* + SiH*", "times": "2", "rev-vdW-DF2": [-0.66, 0.06, 12.2, 12.3, 12.3], "r²SCAN+rVV10": [-0.78, 0.07, 12.0, 12.1, 12.2], "optB88-vdW": [-0.57, 0.07, 12.1, 12.2, 12.3], "RPBE": [-0.67, 0.07, 12.1, 12.2, 12.2], "bonds_at_the_saddle": "O–Si 2.32 Å", "log10_prefactor": 12.8}, {"step": "SiH* → Si* + H*", "times": "3", "rev-vdW-DF2": [-0.1, 0.12, 11.7, 11.8, 12.0], "r²SCAN+rVV10": [-0.2, 0.1, 11.9, 12.0, 12.1], "optB88-vdW": [-0.05, 0.16, 11.3, 11.5, 11.7], "RPBE": [-0.04, 0.22, 10.6, 10.9, 11.2], "bonds_at_the_saddle": "Si–H 1.96 Å", "log10_prefactor": 12.9}, {"step": "acac* + H* → Hacac*", "times": "2", "rev-vdW-DF2": [0.96, 1.28, 0.4, 2.7, 4.3], "r²SCAN+rVV10": [1.5, -1.9, 0.7, 2.6], "optB88-vdW": [1.02, 1.34, -0.3, 2.1, 3.8], "RPBE": [1.01, 1.38, -0.7, 1.8, 3.5], "bonds_at_the_saddle": "O–H 1.42 Å", "log10_prefactor": 13.9}, {"step": "Hacac* → Hacac(g)", "times": "2", "rev-vdW-DF2": [2.26, 2.26, -3.8, 0.3, 3.2], "r²SCAN+rVV10": [2.78, 2.78, -9.4, -4.3, -0.7], "optB88-vdW": [2.26, 2.26, -3.8, 0.3, 3.2], "RPBE": [0.52, 0.52, 13.0, 13.1, 13.1], "log10_prefactor": 20.2}, {"step": "2 H* → H2*", "rev-vdW-DF2": [0.8, 1.15, 1.7, 3.8, 5.2], "r²SCAN+rVV10": [1.01, 1.35, -0.4, 2.0, 3.7], "optB88-vdW": [0.84, 1.24, 0.8, 3.0, 4.6], "RPBE": [0.77, 1.17, 1.5, 3.6, 5.1], "bonds_at_the_saddle": "H–H 1.38 Å", "log10_prefactor": 13.9}, {"step": "H2* → H2(g)", "rev-vdW-DF2": [0.1, 0.1, 13.0, 13.1, 13.1], "r²SCAN+rVV10": [0.2, 0.2, 13.0, 13.1, 13.1], "optB88-vdW": [0.05, 0.05, 13.0, 13.1, 13.1], "RPBE": [-0.11, 0.0, 13.0, 13.1, 13.1], "log10_prefactor": 13.9}]}]}, "competing_reactions": {"fastest_steps_of_each_reactant_and_ligand": {"Ni(acac)2*": [{"step": "Ni(acac)2* → Ni(acac)* + acac*", "values": "as above"}, {"step": "Ni(acac)2* → Ni(CH3C(O)CHC(CH2)O)(acac)* + H*", "rev-vdW-DF2": [-0.51, 3.6, 5.3, 6.6], "r²SCAN+rVV10": [-0.7, 1.11, 3.1, 4.9, 6.2], "optB88-vdW": [-0.53, 1.02, 4.0, 5.7, 6.9], "RPBE": [-0.53, 1.03, 3.9, 5.6, 6.8], "bonds_at_the_saddle": "C–H 1.53 Å", "log10_prefactor": 14.6}, {"step": "Ni(acac)2* + H* → Ni(acac)* + Hacac*", "note": "Its top isn't a converged saddle, but is held where a learned potential's was.", "rev-vdW-DF2": [-0.47, 1.3, 3.3, 4.6], "r²SCAN+rVV10": [-0.65, 1.32, -0.7, 1.6, 3.2], "optB88-vdW": [-0.29, 1.22, 0.3, 2.5, 4.0], "RPBE": [0.55, 1.0, 3.0, 4.4], "log10_prefactor": 13.2}, {"step": "Ni(acac)2* → Ni(acac)2(g)", "rev-vdW-DF2": [3.76, 3.76, -20.8, -13.8, -9.0], "r²SCAN+rVV10": [4.14, 4.14, -24.8, -17.1, -11.8], "optB88-vdW": [3.74, 3.74, -20.6, -13.6, -8.8], "RPBE": [1.7, 1.7, 1.2, 4.3, 6.5], "log10_prefactor": 19.2}], "SiH4*": [{"step": "SiH4* → SiH3* + H*", "values": "as above"}, {"step": "SiH4* → SiH4(g)", "rev-vdW-DF2": [0.81, 0.81, 7.8, 9.2, 10.1], "r²SCAN+rVV10": [0.99, 0.99, 5.8, 7.6, 8.8], "optB88-vdW": [0.69, 0.69, 9.0, 10.2, 11.0], "RPBE": [0.23, 0.23, 13.0, 13.1, 13.1], "log10_prefactor": 16.2}], "acac*": [{"step": "acac* → CH3C(O)CHC(CH2)O* + H*", "rev-vdW-DF2": [0.0, 1.08, 2.6, 4.3, 5.6], "r²SCAN+rVV10": [-0.13, 1.7, 3.6, 5.0], "optB88-vdW": [0.02, 1.17, 1.7, 3.6, 5.0], "RPBE": [0.07, 1.28, 0.4, 2.6, 4.1], "bonds_at_the_saddle": "C–H 1.65 Å", "log10_prefactor": 13.9}]}, "the_precursor_alone": {"about": "One dose and purge of the precursor on the clean face at 400 °C, in rev-vdW-DF2's simulation.", "gases_given_off_less_taken_up_per_nm2": {"H2(g)": 4.1, "Ni(acac)2(g)": -2.7, "C2H2(g)": 1.4, "CH2CCHCCH(g)": 0.88, "CH2CHCHCCH2(g)": 0.78}, "left_on_each_nm2": {"O*": 6.7, "SiOC(CH3)(CHC(CH3)(O))*": 1.9, "CH2CCHCCH*": 0.9, "Si*": 0.58, "Ni*": 0.58, "CH2CCHC*": 0.18}, "doubt": "For its gases to leave at 400 °C, the model's crowding has to weaken their binding: CH2CCHCCH's by at least 1.5 eV. On a real face they may stay, or react in another way.", "one_of_its_routes": "5 NiSi(s) + Ni(acac)2(g) → 3 Ni2Si(s) + 2 SiOC(CH3)(CHC(CH3)(O))*", "steps": [{"step": "Ni(acac)2(g) → Ni(acac)2*", "values": "as above"}, {"step": "Ni(acac)2* → Ni(acac)* + acac*", "values": "as above"}, {"step": "Ni(acac)* → Ni* + acac*", "values": "as above"}, {"step": "Ni* → Ni(s)", "values": "as above"}, {"step": "SiHOC(CH3)(CHC(CH3)(O))* → SiOC(CH3)(CHC(CH3)(O))* + H*", "times": "2", "values": "as above"}, {"step": "acac* + SiH* → SiHOC(CH3)(CHC(CH3)(O))*", "times": "2", "values": "as above"}, {"step": "2 NiSi(s) → Ni2Si(s) + Si*", "times": "3", "reaction_energy_eV": {"rev-vdW-DF2": 0.1, "r²SCAN+rVV10": 0.01, "optB88-vdW": 0.14, "RPBE": 0.05}}, {"step": "Ni(s) + Si* → NiSi(s)", "values": "as above"}, {"step": "Si* + H* → SiH*", "times": "2", "values": "as above"}]}, "by_thermodynamics": {"about": "Each reactant's most favourable overall reaction by itself or with the film, whatever its rate, among the calculated solids and this network's gases, by rev-vdW-DF2's free energy at 300 °C.", "Ni(acac)2": {"reaction": "25 NiSi(s) + Ni(acac)2(g) → 13 Ni2Si(s) + 2 SiO2(s) + 10 SiC(s) + 7 H2(g)", "electronic energy, and free energy at 200, 300 and 400 °C with each gas at 1 bar, in eV": {"rev-vdW-DF2": [-10.33, -14.33, -14.87, -15.39], "r²SCAN+rVV10": [-12.26, -16.26, -16.8, -17.32], "optB88-vdW": [-11.49, -15.49, -16.03, -16.55], "RPBE": [-6.59, -10.59, -11.13, -11.65]}, "agreement": "The functionals agree on the sign at 300 °C, where they differ by up to 5.67 eV, or 39% of its mean size."}, "SiH4": {"reaction": "NiSi(s) + SiH4(g) → NiSi2(s) + 2 H2(g)", "electronic energy, and free energy at 200, 300 and 400 °C with each gas at 1 bar, in eV": {"rev-vdW-DF2": [-0.23, -0.75, -0.85, -0.95], "r²SCAN+rVV10": [-0.29, -0.81, -0.91, -1.01], "optB88-vdW": [-0.08, -0.61, -0.7, -0.8], "RPBE": [-0.02, -0.54, -0.64, -0.74]}, "agreement": "The functionals agree on the sign at 300 °C, where they differ by up to 0.27 eV, or 35% of its mean size."}}, "decomposition_in_the_gas": {"method": "Single points in Gaussian bases in our DFT code, on PBE0-D3(BJ) structures, for the single steps that a search with the learned potential OrbMol-v2 found likeliest. Saddles have transition-state theory's rates, and bonds that break without one a ceiling, from rejoining at every collision. The rates are for 10 Pa of the vapour in 100 Pa of N2, and are forward ones alone, so less is lost where the products rejoin. Surfaces, chains and routes of several steps aren't counted, and can be far faster. Against 5 measured rates of silanes' and aluminium alkyls' eliminations at high pressure, the rates were off by a mean factor of 18.1 in ωB97M-V, 19.8 in PBE0-D3(BJ) and 86.0 in r²SCAN-D4. As free-energy barriers, in ωB97M-V, 8 differences between them of over 0.2 eV (0.68 on average) were 29% off, and 100% had the right sign. So ωB97M-V missed our pass mark (tenfold, with differences under 50% off and 85% right in sign). No transition metal's rate was checked, nor the slowing at low pressure. These rates aren't in the simulation.", "Ni(acac)2": {"fastest_at_400_°C": "Ni(acac)2 → Ni(acac)(CH3) + CH3C(O)CHCO", "doubts": ["Some of these results are doubtful; see the notes after them."], "log10 of a ceiling on the calculated channels' forward rate per second at 200, 300 and 400 °C": {"ωB97M-V": [-10.2, -6.0, -3.0], "PBE0-D3(BJ)": [-9.4, -5.3, -2.4], "r²SCAN-D4": [-10.0, -4.3, -0.3], "ωB97M(2)": [-12.4, -6.2, -1.9], "CCSD(T)": [-10.5, -4.7, -0.6]}, "notes_on_the_results": {"doubts": ["The fastest channel, Ni(acac)2 → Ni(acac)(CH3) + CH3C(O)CHCO, needs a change of spin, so its real rate may be lower by many powers of ten.", "ωB97M-V's barrier of Ni(acac)2 → Ni(acac)(CH3) + CH3C(O)CHCO is 31 kJ/mol above CCSD(T)'s 192 (both electronic), so the main value is unsure."]}}, "SiH4": {"fastest_at_400_°C": "SiH4 → SiH2 + H2", "doubts": ["This molecule is one of the check's. At 837 °C and high pressure, ωB97M-V's rate for single molecules is 7.4 times too slow."], "log10 of the calculated channels' forward rate per second at 200, 300 and 400 °C": {"ωB97M-V": [-13.9, -9.4, -6.3], "PBE0-D3(BJ)": [-14.8, -10.2, -6.9], "r²SCAN-D4": [-15.2, -10.5, -7.2], "ωB97M(2)": [-14.9, -10.2, -7.0], "CCSD(T)": [-14.4, -9.8, -6.7]}}}}, "simulated_growth": {"about": "Simulated every 25 °C. Growth is the metal's atoms a nm² in the last cycle, and counts from 0.15. It's unlimited, as in chemical vapour deposition, if it's over 30 or if a dose of the precursor by itself still deposits over a quarter as much after 200 to 1,900 s of it, on the shared steps, which lack any traps or routes that this cycle's add. That deposit may then still be changing, by tenfold or more. What one reactant deposits otherwise is named at about that share, and etching is a net loss of the metal. Such rates assume an endless supply of gas. Self-limited growth needn't be saturated, since the cycle may clear the residues that stop a reactant by itself. A window is where growth is self-limited, the metal's share of the deposit is within 9 at.% of the film's, the precursor doesn't go on depositing with its residues, and no foreign solid is named. One is named only if it's favoured at the end of every dose (in unlimited growth, of the precursor's), among the elements and the incomplete set of compounds, nearly all binary, that were calculated. The face also has to hold over one atom a nm² of each of its foreign elements, even if only in whole ligands, so a solid may be favoured within a window too. Of several, the one that gains most for each of its atoms is named, though another may be more stable. Wherever growth passed those tests as self-limited, up to five cycles were also run with the precursor's dose 100 times as long, and likewise with that of any co-reactant with Al or Zn. The precursor's part of a deposit is its metal, and that co-reactant's is all the rest. Unless that part was then under 4.5 atoms a nm², or under 7.5 times the usual growth, whole runs followed with the dose 10 and 100 times as long, and one that swings gives its mean. A rise from one length to the next is steep if each usual dose's length adds over 0.15 atoms a nm², and over a quarter of the usual growth. Growth doesn't count as self-limited where that part passes 45 atoms a nm² (80 for the precursor on a metal, with a co-reactant of Si or B, or with one of Al or Zn where the precursor alone deposits under 0.15) with or after a steep rise, even if it then levels off. Where the hundredfold dose gave under 45, but over 13.5 and over 22.5 times the usual growth, a dose 1,000 times as long was run too, which counts only if its own rise is steep. All those runs start from the clean face, which a longer dose can poison sooner, so a rise can be missed. The amounts are given up to 400 °C, and not for the further runs. All four functionals put every checked deposition from a halide, a carbonyl or RuO4 too far uphill, by about half of its enthalpy's mean size, so a lack of growth, or etching, may be false even where they agree.", "doubt": "As the precursor lands, a ligand already lets go of much of its hold on the metal, so its binding includes that, and its first barriers aren't those of the whole molecule. Whether a search finds such a form is partly chance, and can make similar precursors' binding differ by over 2 eV. The precursor's carbon has no sink in the model's main runs, so any that stays shuts the face, and limits the growth by assumption. A lack of deposition by the precursor alone, or a window's upper end, is therefore no sign that it's stable. In the other limit, if its carbon can also become graphite with no barrier, which may be too easy, the precursor alone still stops up to 650 °C in rev-vdW-DF2. Other residues, or fragments that don't reach bare C, can still shut the face, so that is no sign of stability either. Near or below the simulated amounts of O*, DFT's layers rebuild the face or react, so their saturation is unsure, and a real face may go on reacting.", "rev-vdW-DF2": {"outcomes": {"50 to 175 °C": "no growth of NiSi, with solid SiO2 favoured", "200 to 300 °C": "no growth of NiSi, with solid SiC favoured", "325 to 650 °C": "no growth of NiSi, with solid SiO2 favoured"}, "°C": [100, 150, 200, 250, 300, 350, 400], "Ni in a cycle": [0, 0, 0, 0, 0, 0, 0], "Si in a cycle": [0, 0, 0, 0, 0, 0, 0], "Ni from the precursor alone, with no sink for its carbon": [0, 0, 0, 0, 0, 0, 0], "Ni from the precursor alone, if its residues can form solids, and its carbon graphite, with no barrier": [0, 0, 0, 0, 0, 0, 0], "C left in broken ligands by its first dose": [23, 23, 23, 21, 21, 20], "at_400_°C_where_the_cycles_give_no_growth": {"left_on_each_nm2": {"O*": 10}, "most_limiting_step": "The face is still slowly filling with O, of which the doses remove less than they bring."}}, "r²SCAN+rVV10": {"outcomes": {"50 to 75 °C": "self-limited growth, off the film's composition, with solid SiO2 favoured", "100 to 200 °C": "no growth of NiSi, with solid SiO2 favoured", "225 to 350 °C": "no growth of NiSi, with solid SiC favoured", "375 to 650 °C": "no growth of NiSi, with solid SiO2 favoured"}, "°C": [100, 150, 200, 250, 300, 350, 400], "Ni in a cycle": [0, 0, 0, 0, 0, 0, 0], "Si in a cycle": [0, 0, 0, 0, 0, 0, 0], "Ni from the precursor alone, with no sink for its carbon": [0, 0, 0, 0, 0, 0, 0.0095], "Ni from the precursor alone, if its residues can form solids, and its carbon graphite, with no barrier": [0, 0, 0, 0, 0, 0, 0], "still_changing_in_the_last_cycle": "375 °C", "C left in broken ligands by its first dose": [23, 23, 23, 22, 21, 20]}, "optB88-vdW": {"outcomes": {"50 to 200 °C": "no growth of NiSi, with solid SiO2 favoured", "225 to 250 °C": "no growth of NiSi, with solid SiC favoured", "275 to 650 °C": "no growth of NiSi, with solid SiO2 favoured"}, "°C": [100, 150, 200, 250, 300, 350, 400], "Ni in a cycle": [0, 0, 0, 0, 0, 0, 0], "Si in a cycle": [0, 0, 0.0088, 0, 0, 0, 0], "Ni from the precursor alone, with no sink for its carbon": [0, 0, 0, 0, 0, 0, 0], "Ni from the precursor alone, if its residues can form solids, and its carbon graphite, with no barrier": [0, 0, 0, 0, 0, 0, 0], "earlier_cycles_that_did_grow_where_the_last_doesn't,_if_ten_or_more": {"75 °C": 21}, "C left in broken ligands by its first dose": [23, 23, 20, 20, 18, 11], "at_400_°C_where_the_cycles_give_no_growth": {"left_on_each_nm2": {"O*": 11}}}, "RPBE": {"outcomes": {"50 to 650 °C": "no growth of NiSi, with solid SiO2 favoured"}, "°C": [100, 150, 200, 250, 300, 350, 400], "Ni in a cycle": [0, 0.0066, 0, 0, 0, 0, 0], "Si in a cycle": [0.0055, 0.013, 0, 0, 0, 0, 0], "Ni from the precursor alone, with no sink for its carbon": [0, 0.0073, 0, 0, 0, 0, 0], "Ni from the precursor alone, if its residues can form solids, and its carbon graphite, with no barrier": [0, 0.0073, 0, 0, 0, 0, 0], "still_changing_in_the_last_cycle": "175 °C", "C left in broken ligands by its first dose": [12, 18, 0], "at_400_°C_where_the_cycles_give_no_growth": {"left_on_each_nm2": {"O*": 9.3}, "most_limiting_step": "The face is still slowly filling with O, of which the doses remove less than they bring."}}, "rev-vdW-DF2, if every adsorbate crowds every other": {"50 °C": "no growth of NiSi, with solid SiO2 favoured", "75 °C": "self-limited growth, with solid SiO2 favoured", "100 °C": "self-limited growth, off the film's composition, with solid SiO2 favoured", "125 °C": "self-limited growth, off the film's composition", "150 to 175 °C": "no growth of NiSi", "200 to 650 °C": "no growth of NiSi, with solid SiO2 favoured"}}, "one_simulated_cycle": {"about": "Cycle 100 of rev-vdW-DF2's simulation at 400 °C, on each nm². Only the largest amounts are given.", "doses": [{"dose": "Ni(acac)2", "gases_given_off_less_taken_up": {}, "left_after_its_purge": {"Si*": 16, "O*": 10}, "change_in_solids": {}}, {"dose": "SiH4", "gases_given_off_less_taken_up": {}, "left_after_its_purge": {"Si*": 16, "O*": 10}, "change_in_solids": {}}]}, "simulated_window_up_to_400_°C": {"rev-vdW-DF2": "none", "r²SCAN+rVV10": "none", "optB88-vdW": "none", "RPBE": "none", "agreement": "No functional has one.", "rev-vdW-DF2, if every adsorbate crowds every other": "none", "self-limited growth, without the window's other conditions": {"rev-vdW-DF2": "none", "r²SCAN+rVV10": "50 to 75 °C", "optB88-vdW": "none", "RPBE": "none"}}}